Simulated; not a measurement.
{"formula": "GeSi2As3", "space_group": "C2/m", "property": "relaxed structure and formation energy", "method": {"name": "r²SCAN+rVV10", "program": "dft", "known_error": "On layered crystals in our tests, it missed measured formation enthalpies by 0.08 eV per atom and volumes by 1.9% on average. Its competing phases and elements may have used any of our builds. Put on one zero, their energies agreed within 0.13 meV per atom in nine of ten, but about one magnetic run in fifty ended in another state."}, "notes": ["A learned potential took the relaxation's first steps, and DFT finished it. No distortion of lower symmetry was looked for, except any that an order of spins or orbitals brings, so the crystal may be unstable against one.", "The hull is built from a list of measured and predicted phases of these elements, in the same method. Most of those were relaxed by a learned potential and then loosely by DFT, which in a few left the potential's cell as it was.", "A label such as Si1 counts that element's sites, in the structure's order.", "Our list of phases has no other structure of this formula, so none was compared."], "caution": "Some of these results are doubtful; see the notes after them.", "structure": {"cell": {"a": 16.132, "b": 3.707, "c": 9.63, "beta": 105.05}, "sites": [["Ge", "4i", 0.0682, 0, 0.0923], ["Si", "4i", 0.262, 0, 0.7066], ["Si", "4i", 0.3683, 0, 0.582], ["As", "4i", 0.0388, 0, 0.3325], ["As", "4i", 0.3344, 0, 0.3269], ["As", "4i", 0.3426, 0, 0.9507]], "relaxed_in": "r²SCAN+rVV10", "before_relaxation": {"source": "a calculated one from the Open Quantum Materials Database", "space_group": "C2/m", "cell": {"a": 16.408, "b": 3.751, "c": 9.775, "beta": 105.2}, "sites": [["Ge", "4i", 0.0685, 0, 0.0935], ["Si", "4i", 0.2624, 0, 0.7056], ["Si", "4i", 0.3669, 0, 0.582], ["As", "4i", 0.0402, 0, 0.3346], ["As", "4i", 0.3337, 0, 0.3277], ["As", "4i", 0.3418, 0, 0.949]]}}, "values": {"formation_energy_eV_per_atom": -0.095, "energy_above_hull_meV_per_atom": 0, "cohesive_energy_eV_per_atom": 3.91, "band_gap_eV": 0.9, "gap_is_direct": false, "least_direct_gap_eV": 1.22, "density_g_per_cm3": 4.22, "volume_Å3_per_atom": 23.17, "magnetic_order": "none", "dimensions_of_bonding": 2, "is_polar": false, "nearest_neighbours_Å": {"Si–Si": 2.33, "Si–As": 2.37, "Ge–Ge": 2.44}, "neighbours": {"Ge": "1 Ge at 2.44 Å and 3 As (2 at 2.45 and 1 at 2.48 Å) [GeAs₃, with angles of 98 and 115°]", "Si1": "1 Si at 2.33 Å and 3 As (1 at 2.37 and 2 at 2.39 Å) [SiAs₃, with angles of 102 and 108°]", "Si2": "1 Si at 2.33 Å and 3 As (1 at 2.37 and 2 at 2.39 Å) [SiAs₃, with angles of 102 and 108°]", "As1": "2 Si at 2.39 Å and 1 Ge at 2.48 Å", "As2": "3 Si (1 at 2.37 and 2 at 2.39 Å)", "As3": "1 Si at 2.37 Å and 2 Ge at 2.45 Å"}, "shortest_distances_of_other_pairs_Å": {"Ge–Si": 3.45}, "lowest_mixture_of_other_formulas": [{"formula": "SiAs", "space_group": "Cmc2_1", "share_of_atoms": 0.667, "formation_energy_eV_per_atom": -0.113, "structure_is_by_analogy": true}, {"formula": "GeAs", "space_group": "C2/m", "share_of_atoms": 0.333, "formation_energy_eV_per_atom": -0.056, "structure_is_from": "the Materials Project"}], "energy_above_that_mixture_meV_per_atom": -1}, "notes_on_the_results": {"notes": ["Through its 3 As, Ge shares corners with 2 Ge (Ge–As–Ge 98°) and 4 Si. Through its 3 As, each Si shares corners with 2 Ge and 4 Si (Si–As–Si 96 to 102°).", "The strongest bonds, judged by their lengths, form layers, and the shortest contact between those is As–As at 3.66 Å.", "The formation energy is relative to diamond Ge, diamond Si and grey As.", "No moments survive from a start with parallel spins.", "The band gap is indirect, from the zone-boundary point k = (1, 0, −0.5) to a point near k = (0.93, 0.45, −0.46). The least direct gap lies at the zone-boundary point k = (1, 0, −0.5). Here k is in the reciprocal axes of the conventional cell.", "At its size, the gap in r²SCAN+rVV10 is typically 20 to 40% too narrow, by our tests, and can be under half the real one."]}, "run_times": {"relaxation_and_ground_state": ["The learned potential PET-MAD, first guess at the structure, which DFT may not use (12 atoms): 12 s on 4 vCPUs (AMD EPYC).", "r²SCAN+rVV10 single point (12 atoms, 36 k-points, spin-polarised): 11 s on 4 vCPUs (AMD EPYC).", "r²SCAN+rVV10 relaxation, 2 runs (12 atoms): 14 s (36 k-points, 9 steps) and 14 s (144 k-points, 6 steps) on 16 vCPUs (AMD EPYC).", "r²SCAN+rVV10 single point with band energies, 2 runs (12 atoms, 36 k-points): 6 s (bands at 45 k-points) and 7 s (bands at 90 k-points) on 16 vCPUs (AMD EPYC).", "r²SCAN+rVV10 single point with band energies (12 atoms, 36 k-points, bands at 32 k-points): 15 s on 4 vCPUs (AMD EPYC).", "Together these used 13 vCPU-minutes."]}}